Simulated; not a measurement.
{"formula": "C6H6FN", "space_group": "Pca2_1", "property": "spin–orbit splittings at the band edges", "method": {"name": "r²SCAN with spin–orbit coupling", "program": "dft", "known_error": "In our tests on 11 semiconductors with no atom heavier than tellurium, r²SCAN's split-off energies were typically 5% under the measured ones (in Carrier and Wei, arXiv:cond-mat/0403409), while its gaps are usually too narrow, and its spin splittings have had only one test against measurement (Sakano et al., arXiv:1205.3005)."}, "notes": ["The bands, and so the gap, were made self-consistent with spin–orbit coupling, with no atom moved.", "Coordinates of k are in the reciprocal axes of the conventional cell.", "The remaining notes are on the crystal's structure and ground state.", "In a crystal of molecules, the gap in r²SCAN+rVV10 was typically 35 to 45% narrower than by G₀W₀ in our tests."], "values": {"r²SCAN_gap_without_the_coupling_eV": 2.86, "r²SCAN_gap_with_the_coupling_eV": 2.86, "valence_top_at": "zone-boundary point k = (0, 0.5, 0)", "conduction_bottom_at": "zone-boundary point k = (0, 0.5, 0)", "valence_spin_splitting_meV": 0, "valence_spin_splitting_coefficient_α_eV_Å": "under 0.05", "conduction_spin_splitting_meV": 0, "conduction_spin_splitting_coefficient_α_eV_Å": "under 0.05"}, "structure": {"cell": {"a": 10.421, "b": 5.291, "c": 8.792}, "sites": [["C", "4a", 0.0097, 0.1524, 0], ["C", "4a", 0.0662, 0.3751, 0.9452], ["C", "4a", 0.0738, 0.0015, 0.1047], ["C", "4a", 0.1881, 0.4425, -0.0011], ["C", "4a", 0.1943, 0.0739, 0.1539], ["C", "4a", 0.2527, 0.2932, 0.1039], ["H", "4a", 0.0314, 0.8284, 0.1475], ["H", "4a", 0.0397, 0.6976, 0.8217], ["H", "4a", 0.0901, 0.4898, 0.3289], ["H", "4a", 0.085, 0.9031, 0.4609], ["H", "4a", 0.1544, 0.3501, 0.6475], ["H", "4a", 0.2308, 0.6181, 0.9604], ["N", "4a", 0.0066, 0.5195, 0.8348], ["F", "4a", 0.257, 0.9236, 0.2558]], "relaxed_in": "r²SCAN+rVV10", "starting_structure": "a measured one from the Crystallography Open Database"}, "ground_state": {"method": "r²SCAN+rVV10", "program": "dft", "energy_above_hull_meV_per_atom": 245, "magnetic_order": "none"}, "notes_on_the_results": {"notes": ["Without the coupling, neither edge is a threefold level that lies clear of the other bands, so no split-off energy is given.", "Spins at the valence edge: the band's two branches lie within 1 meV of each other. Near the zone-boundary point k = (0, 0.5, 0) they have no splitting that is linear in k, or one with a coefficient under 0.05 eV Å.", "Spins at the conduction edge: the band's two branches lie within 1 meV of each other. Near the zone-boundary point k = (0, 0.5, 0) they have no splitting that is linear in k, or one with a coefficient under 0.05 eV Å.", "The remaining notes are on the crystal's structure and ground state.", "Its volume ends 8% smaller than in the measured structure from which it began. The calculation leaves out thermal and zero-point expansion."]}, "run_times": {"this_property": ["r²SCAN single point (56 atoms, 24 k-points): 24 s on 4 vCPUs (Intel Xeon).", "r²SCAN single point (56 atoms, 90 k-points): 19 s on 16 vCPUs (AMD EPYC).", "r²SCAN single point with band energies, 2 runs (56 atoms, 24 k-points): 9 s (bands at 4 k-points) and 19 s (bands at 59 k-points) on 16 vCPUs.", "r²SCAN+SOC single point with band energies (56 atoms, 24 k-points, with a search for the band edges over many further k-points): 2.0 min on 16 vCPUs (Intel Xeon).", "Together these used 46 vCPU-minutes."]}}